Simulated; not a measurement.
{"formula": "YSc3S6", "space_group": "P2_1/m", "property": "electric field gradients and quadrupole couplings", "method": {"name": "r²SCAN", "program": "dft", "known_error": "In our tests on 74 crystals, 83 quadrupole couplings of various elements lay typically 10% from the measured ones, and within 25% four times in five, though small ones can be far off."}, "notes": ["The gradients are for atoms at rest. Vzz is the tensor's principal value of largest size. A coupling is the size of eQVzz/h, for the isotope's tabulated quadrupole moment Q (Stone, IAEA, INDC(NDS)-0833, 2021). A site's number counts its element's sites in the structure's order."], "caution": "Some of these results are doubtful; see the notes after them.", "structure": {"cell": {"a": 10.63, "b": 3.762, "c": 10.804, "beta": 109.54}, "sites": [["Y", "2e", 0.0488, 0.25, 0.1974], ["Sc", "2e", 0.1612, 0.25, 0.5878], ["Sc", "2e", 0.441, 0.25, 0.3348], ["Sc", "2e", 0.682, 0.25, 0.9992], ["S", "2e", 0.1177, 0.25, 0.965], ["S", "2e", 0.3929, 0.25, 0.559], ["S", "2e", 0.4744, 0.25, 0.1129], ["S", "2e", 0.7335, 0.25, 0.7697], ["S", "2e", 0.7995, 0.25, 0.2504], ["S", "2e", 0.92, 0.25, 0.5913]], "relaxed_in": "r²SCAN", "starting_structure": "a calculated one from the Alexandria database"}, "values": {"sites": {"Y": {"Vzz_1e21_V_per_m2": 1.15, "asymmetry": 0.87}, "Sc1": {"Vzz_1e21_V_per_m2": 0.91, "asymmetry": 0.3, "Vzz_axis": "at 61° to its shortest bond (to S)", "isotope": "45Sc", "quadrupole_coupling_size_MHz": 4.84, "highest_NQR_line_MHz": 1.03}, "Sc2": {"Vzz_1e21_V_per_m2": -0.82, "asymmetry": 0.85, "Vzz_axis": "at 23° to its shortest bond (to S)", "isotope": "45Sc", "quadrupole_coupling_size_MHz": 4.35, "highest_NQR_line_MHz": 0.861}, "Sc3": {"Vzz_1e21_V_per_m2": -1.91, "asymmetry": 0.68, "Vzz_axis": "at 50° to its shortest bond (to S)", "isotope": "45Sc", "quadrupole_coupling_size_MHz": 10.2, "highest_NQR_line_MHz": 2.07}, "S1": {"Vzz_1e21_V_per_m2": -3.17, "asymmetry": 0.2, "isotope": "33S", "quadrupole_coupling_size_MHz": 5.32, "highest_NQR_line_MHz": 2.68}, "S2": {"Vzz_1e21_V_per_m2": -0.82, "asymmetry": 0.92, "isotope": "33S", "quadrupole_coupling_size_MHz": 1.37, "highest_NQR_line_MHz": 0.775}, "S3": {"Vzz_1e21_V_per_m2": 0.72, "asymmetry": 0.83, "isotope": "33S", "quadrupole_coupling_size_MHz": 1.2, "highest_NQR_line_MHz": 0.666}, "S4": {"Vzz_1e21_V_per_m2": -1.96, "asymmetry": 0.32, "isotope": "33S", "quadrupole_coupling_size_MHz": 3.29, "highest_NQR_line_MHz": 1.67}, "S5": {"Vzz_1e21_V_per_m2": 1.35, "asymmetry": 0.73, "isotope": "33S", "quadrupole_coupling_size_MHz": 2.27, "highest_NQR_line_MHz": 1.23}, "S6": {"Vzz_1e21_V_per_m2": -2.8, "asymmetry": 0.12, "isotope": "33S", "quadrupole_coupling_size_MHz": 4.7, "highest_NQR_line_MHz": 2.36}}}, "ground_state": {"method": "r²SCAN", "program": "dft", "energy_above_hull_meV_per_atom": 30, "magnetic_order": "none"}, "notes_on_the_results": {"notes": ["Where the asymmetry is near 1, Vzz's sign and axis say little.", "The remaining notes are on the crystal's structure and ground state.", "The crystal lies 30 meV per atom above another structure of this formula, one from our own calculations in space group C2/m.", "At its size, the gap in r²SCAN is typically 20 to 40% too narrow, by our tests, and can be under half the real one."]}, "run_times": {"this_property": ["r²SCAN single point with electric field gradients (20 atoms, 90 k-points): 7 s on 16 vCPUs (AMD EPYC)."]}}